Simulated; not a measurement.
{"formula": "HfTe6Cl6", "space_group": "Pbcm", "property": "band gap", "method": {"name": "HSE06, without phonons or spin–orbit coupling, but for the values that name the coupling", "program": "dft", "known_error": "In our tests on 150 semiconductors to which it gave 1 to 4 eV, HSE06 missed the measured gap by 0.3 eV on average, and was up to about 1 eV too narrow in ionic ones."}, "notes": ["HSE06's band edges were sought on its k-mesh, at points where the ground state's bands lie at or near their edges, and where its own levels pointed to a narrower gap. So a place that symmetry doesn't fix is usually taken from those bands, and is only rough.", "The change that spin–orbit coupling makes to the gap is from HSE06 made self-consistent with it.", "In our tests on 16 gaps under 4 eV, HSE06 with the coupling was 0.2 eV narrower than measured on average, and it can be 1 eV narrower in an ionic crystal.", "Coordinates of k are in the reciprocal axes of the conventional cell."], "values": {"band_gap_eV": 1.85, "gap_type": "indirect", "valence_top_at": "Γ", "conduction_bottom_at": "near k = (0.04, 0.37, 0.19)", "least_direct_gap_eV": 1.9, "least_direct_gap_at": "Γ", "band_gap_with_spin_orbit_eV": 1.73, "least_direct_gap_with_spin_orbit_eV": 1.78}, "structure": {"cell": {"a": 10.936, "b": 10.929, "c": 13.167}, "sites": [["Hf", "4d", 0.2373, 0.2018, 0.25], ["Te", "4c", 0.516, 0.25, 0], ["Te", "4d", 0.2296, 0.7637, 0.25], ["Te", "8e", 0.1143, 0.6296, 0.5255], ["Te", "8e", 0.3207, 0.5985, 0.1011], ["Cl", "4d", 0.0677, 0.0578, 0.25], ["Cl", "4d", 0.4127, 0.337, 0.25], ["Cl", "8e", 0.1434, 0.1708, 0.6183], ["Cl", "8e", 0.3414, 0.0747, 0.1198]], "relaxed_in": "r²SCAN+rVV10", "starting_structure": "a measured one from the Crystallography Open Database"}, "ground_state": {"method": "r²SCAN+rVV10", "program": "dft", "energy_above_hull_meV_per_atom": 0, "band_gap_eV": 1.34, "band_gap_with_spin_orbit_eV": 1.24, "magnetic_order": "none"}, "notes_on_the_results": {"notes": ["At their nearest, the two edges' k-points lie 0.24 Å⁻¹ apart."]}, "run_times": {"this_property": ["HSE06 single point with band energies, 2 runs (52 atoms, 4 k-points, bands at 1 k-point): 62 to 91 s each on 32 vCPUs (Intel Xeon).", "HSE06+SOC single point with band energies (52 atoms, 4 k-points, bands at 1 k-point): 9.3 min on 32 vCPUs (Intel Xeon).", "Together these used 6.3 vCPU-hours."]}}